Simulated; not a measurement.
{"formula": "MnNi6In", "space_group": "P4/mmm", "property": "plasma frequency and Fermi velocity", "method": {"name": "r²SCAN", "program": "The DFT code and BoltzTraP2 26.3.1", "known_error": "In our tests on 28 metals, its plasma frequencies missed the measured ones by 13% in the median and were mostly too high, most of all in the magnets Fe and FeSn, at 1.7 and 2.6 times the measured."}, "notes": ["BoltzTraP2 interpolated the bands from 1274 irreducible k-points. The sums over the Fermi surface are at 300 K, without spin–orbit coupling. The plasma frequency is Drude's, unscreened. All electrons are taken to have one mean free path λ, which isn't calculated. Correlations that make electrons heavier are left out.", "These are the figures of the magnetic order that is given, and can change much with that order.", "The remaining notes are on the crystal's structure and ground state.", "r²SCAN can give a metal moments that are too large, or that the real one lacks, and can choose the wrong order."], "values": {"plasma_frequency_eV": 5.28, "rms_fermi_velocity_1e5_m_per_s": 4.85, "resistivity_times_mean_free_path_1e-16_ohm_m2": 10.1, "lowest_plasma_frequency_eV": 5.17, "highest_plasma_frequency_eV": 5.33, "resistivity_times_mean_free_path_along_best_axis_1e-16_ohm_m2": 9.71, "resistivity_times_mean_free_path_along_worst_axis_1e-16_ohm_m2": 11.0, "spin_polarisation_of_current_percent": 55}, "structure": {"cell": {"a": 3.638, "c": 7.202}, "sites": [["Mn", "1a", 0, 0, 0], ["Ni", "1c", 0.5, 0.5, 0], ["Ni", "1d", 0.5, 0.5, 0.5], ["Ni", "4i", 0, 0.5, 0.2373], ["In", "1b", 0, 0, 0.5]], "relaxed_in": "r²SCAN", "starting_structure": "a calculated one from the Alexandria database"}, "ground_state": {"method": "r²SCAN", "program": "dft", "energy_above_hull_meV_per_atom": 45, "magnetic_order": "ferromagnetic"}, "notes_on_the_results": {"notes": ["The plasma frequency is 5.33 eV in the ab plane and 5.17 along c, with a root mean square of 5.28.", "The resistivity times λ is 9.71 × 10⁻¹⁶ Ω m² in the ab plane and 11.0 along c, with a harmonic mean of 10.1.", "The mean plasma frequency is 4.65 eV for the majority spin and 2.50 eV for the minority spin, which add in squares. In these sums the two spins have 0.19 and 0.35 states per eV and atom, with root-mean-square velocities of 7.18 and 2.86 × 10⁵ m/s. With one relaxation time, the current's spin polarisation is 55%, in favour of the majority spin."]}, "run_times": {"this_property": ["r²SCAN single point with band energies, 10 runs (8 atoms, 968 k-points, spin-polarised): from 15 s (bands at 250 k-points) to 25 s (bands at 320 k-points) on 16 vCPUs (AMD EPYC), summing to 3.1 min.", "BoltzTraP2, band interpolation and Boltzmann transport, 4 runs (8 atoms): from 21 s (15 bands, 90 irreducible k-points) to 30 s (18 bands, 1,274 irreducible k-points) on 4 vCPUs (AMD EPYC), summing to 1.7 min.", "Together these used 56 vCPU-minutes."]}}